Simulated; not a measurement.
{"formula": "Ni12GaSn3", "space_group": "P4/mmm", "property": "plasma frequency and Fermi velocity", "method": {"name": "r²SCAN", "program": "The DFT code and BoltzTraP2 26.3.1", "known_error": "In our tests on 28 metals, its plasma frequencies missed the measured ones by 13% in the median and were mostly too high, most of all in the magnets Fe and FeSn, at 1.7 and 2.6 times the measured."}, "notes": ["BoltzTraP2 interpolated the bands from 693 irreducible k-points. The sums over the Fermi surface are at 300 K, without spin–orbit coupling. The plasma frequency is Drude's, unscreened. All electrons are taken to have one mean free path λ, which isn't calculated. Correlations that make electrons heavier are left out.", "These are the figures of the magnetic order that is given, and can change much with that order."], "caution": "The crystal's structure or ground state is in some doubt; see the notes after the results.", "values": {"plasma_frequency_eV": 1.88, "rms_fermi_velocity_1e5_m_per_s": 1.78, "resistivity_times_mean_free_path_1e-16_ohm_m2": 29.9, "lowest_plasma_frequency_eV": 1.51, "highest_plasma_frequency_eV": 2.03, "resistivity_times_mean_free_path_along_best_axis_1e-16_ohm_m2": 25.0, "resistivity_times_mean_free_path_along_worst_axis_1e-16_ohm_m2": 49.0, "spin_polarisation_of_current_percent": 24}, "structure": {"cell": {"a": 3.662, "c": 14.536}, "sites": [["Ni", "1a", 0, 0, 0], ["Ni", "1b", 0, 0, 0.5], ["Ni", "2g", 0, 0, 0.2447], ["Ni", "4i", 0, 0.5, 0.1155], ["Ni", "4i", 0, 0.5, 0.3721], ["Ga", "1c", 0.5, 0.5, 0], ["Sn", "1d", 0.5, 0.5, 0.5], ["Sn", "2h", 0.5, 0.5, 0.244]], "relaxed_in": "r²SCAN", "starting_structure": "a calculated one from the Alexandria database"}, "ground_state": {"method": "r²SCAN", "program": "dft", "energy_above_hull_meV_per_atom": 8, "magnetic_order": "ferromagnetic", "kind_of_order_is_decided_in_this_method": false}, "notes_on_the_results": {"notes": ["The plasma frequency is 2.03 eV in the ab plane and 1.51 along c, with a root mean square of 1.88.", "The resistivity times λ is 25.0 × 10⁻¹⁶ Ω m² in the ab plane and 49.0 along c, with a harmonic mean of 29.9.", "The mean plasma frequency is 1.48 eV for the majority spin and 1.16 eV for the minority spin, which add in squares. In these sums the two spins have 0.12 and 0.40 states per eV and atom, with root-mean-square velocities of 2.91 and 1.26 × 10⁵ m/s. With one relaxation time, the current's spin polarisation is 24%, in favour of the majority spin.", "The remaining notes are on the crystal's structure and ground state.", "The magnetic order is undecided, since the lowest states are too close to rank with confidence. DFT often gives a metal weak moments that the real one lacks, so this one's may not be real."]}, "run_times": {"this_property": ["r²SCAN single point with band energies, 12 runs (16 atoms, 1,296 k-points, spin-polarised): from 36 s (bands at 56 k-points) to 1.7 min (bands at 275 k-points) on 16 vCPUs, summing to 14 min.", "BoltzTraP2, band interpolation and Boltzmann transport, 4 runs (16 atoms, 31 bands): from 5 s (112 irreducible k-points) to 10 s (693 irreducible k-points) on 4 vCPUs (Intel Xeon), summing to 28 s.", "Together these used 3.9 vCPU-hours."]}}